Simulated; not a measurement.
{"formula": "TiMoIr6", "space_group": "P4/mmm", "property": "Mössbauer parameters", "of": {"nucleus": "193Ir"}, "method": {"name": "r²SCAN", "program": "dft", "known_error": "These runs use's own PAW data, which differ from the ground state's."}, "notes": ["Spin–orbit coupling is left out, which can move the gradients at and beside Ir. In our tests it moved some heavy elements' by next to nothing, and Bi's in Bi₂Se₃ by over half.", "Where the asymmetry is near 1, the signs and Vzz's axis say little."], "caution": "Some of these results are doubtful; see the notes after them.", "values": {"sites": {"Ir1": {"isomer_shift_mm_per_s": 0.61, "quadrupole_splitting_mm_per_s": 0.49, "Vzz_1e21_V_per_m2": 2.81, "asymmetry": 0.93, "Vzz_axis": "at right angles to c (towards a neighbouring Ti)"}, "Ir2": {"isomer_shift_mm_per_s": 0.62, "quadrupole_splitting_mm_per_s": -0.52, "Vzz_1e21_V_per_m2": -3.34, "asymmetry": 0.23, "Vzz_axis": "at right angles to c"}}, "mean_isomer_shift_mm_per_s": 0.61}, "structure": {"cell": {"a": 5.453, "c": 3.859}, "sites": [["Ti", "1a", 0, 0, 0], ["Mo", "1c", 0.5, 0.5, 0], ["Ir", "2f", 0, 0.5, 0], ["Ir", "4k", 0.2522, 0.2522, 0.5]], "relaxed_in": "r²SCAN", "starting_structure": "a calculated one from the Alexandria database"}, "ground_state": {"method": "r²SCAN", "program": "dft", "energy_above_hull_meV_per_atom": 0, "magnetic_order": "none"}, "notes_on_the_results": {"notes": ["The parameters are for atoms at rest. Velocities are for the γ ray of 73 keV. The splitting has the sign of eQVzz, for the ground level's tabulated quadrupole moment Q of +751 mb (Stone, IAEA, INDC(NDS)-0833, 2021). A site's number counts its element's sites in the structure's order.", "At Ir1, a coarser mesh of k-points changes the quadrupole splitting by 0.03 mm/s.", "By Löwdin's projections in the DFT code, Ir1's d orbitals hold 7.89 electrons, and dxy + dx²−y² − (dxz + dyz)/2 − dz² is −0.08, with z along the axis of Vzz; Ir2's d orbitals hold 7.88 electrons, and dxy + dx²−y² − (dxz + dyz)/2 − dz² is +0.02, with z along the axis of Vzz. These counts move charge from anions to cations, so they compare only between sites with like neighbours, and to about 0.03 electron. A positive imbalance makes Vzz more positive, but uneven p orbitals, which aren't counted, often outweigh it.", "The isomer shift is against Ir metal, from the density at the nucleus by a straight line that is fitted to the measured shifts of 7 sites. So few sites make the known error itself unsure, and five of them are complex ions, which we calculated in salts of our own choice."]}, "run_times": {"this_property": ["r²SCAN single point with electric field gradients (8 atoms, 3,388 k-points): 2.3 min on 4 vCPUs (Intel Xeon).", "r²SCAN single point with electric field gradients on a coarser k-mesh as a check (8 atoms, 1,620 k-points): 36 s on 4 vCPUs (Intel Xeon).", "r²SCAN single point (8 atoms, 784 k-points): 18 s on 4 vCPUs (AMD EPYC).", "Together these used 13 vCPU-minutes."]}}